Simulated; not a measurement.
{"formula": "LaTiO3", "space_group": "Pm-3m", "property": "pair of antisites", "of": {"defect": "La and Ti on each other's sites", "charge": 0}, "method": {"name": "r²SCAN+U (U = 1.4 eV on Ti) supercell, relaxed in a fixed cell", "program": "dft", "known_error": "It wasn't checked against measurement; in seven tests a larger cell changed it by up to 0.34 eV, and may change it by more where the two atoms aren't neighbours or leave their sites."}, "notes": ["Those differ slightly, which adds to the error of any difference between the runs, and can by itself fail a check.", "The remaining notes are on the crystal's structure and ground state.", "A real form can lie above another if it is made at high pressure or temperature. DFT can also misrank two forms, as r²SCAN puts rutile above anatase, and hcp Co above bcc.", "r²SCAN+U can choose the wrong magnetic order, or give one to a crystal that really has none.", "A U can give moments to a compound with one d electron that really has none, as it does the metal SrVO₃, and VO₂, whose ions really pair."], "caution": "The crystal's structure or ground state is in some doubt; see the notes after the results.", "structure": {"cell": {"a": 3.946}, "sites": [["La", "1a", 0, 0, 0], ["Ti", "1b", 0.5, 0.5, 0.5], ["O", "3c", 0, 0.5, 0.5]], "relaxed_in": "r²SCAN+U (U = 1.4 eV on Ti)", "starting_structure": "a calculated one from the Materials Project"}, "values": {"energy_to_exchange_two_nearby_atoms_eV": null}, "ground_state": {"method": "r²SCAN+U", "program": "dft", "energy_above_hull_meV_per_atom": 107, "magnetic_order": "ferromagnetic", "kind_of_order_is_decided_in_this_method": false}, "notes_on_the_results": {"notes": ["Its energy isn't settled. The crystal itself has a lower form, into which the defect lets it relax. With both atoms back on their own sites, the supercell of 60 atoms relaxes to 76 meV per atom under the crystal, or 4.56 eV in all. There O has moved furthest, by 0.54 Å, and to within 0.1 Å the space group is Cm. The electrons or holes that it frees crowd the bands of so small a supercell, which can make its energy far too high. In a supercell of 60 atoms that repeats every 9.7 Å, the calculation gave 5.00 eV for the exchange of La–Ti (3.42 Å). The swap is set against the supercell relaxed without it, which lies 4.56 eV under the undistorted crystal. The cell's net moment changed by +1.18 μB. A lone swap's energy in this crystal may be very different, so nothing here counts as a value. A learned potential (PET-OMat) finds the crystal itself ready to distort, as DFT does, so DFT started from the undistorted crystal. Other minima weren't looked for, and one may be lower.", "The remaining notes are on the crystal's structure and ground state.", "The crystal lies 107 meV per atom above another structure of this formula, a measured one (COD 1532652) in space group Pnma.", "The magnetic order is undecided, since the lowest states are too close to rank with confidence.", "The crystal comes out as a metal with its U, which suits insulators: a U favours moments, and an order of charges or orbitals that would open a gap can be missed."]}, "run_times": {"this_property": ["The learned potential PET-OMat, relaxations of a supercell with an antisite pair (60 atoms, 1 defect position): 45 s on 16 vCPUs (AMD EPYC).", "r²SCAN+U relaxation in a fixed cell (60 atoms, 3×3×3 k-mesh, spin-polarised, 33 steps): 23 min on 16 vCPUs (AMD EPYC).", "r²SCAN+U single point (60 atoms, 3×3×3 k-mesh, spin-polarised): 4.8 min on 16 vCPUs (AMD EPYC).", "r²SCAN+U single point, 2 runs (60 atoms, 6×6×6 k-mesh, spin-polarised): 30 to 31 min each on 32 vCPUs (AMD EPYC).", "r²SCAN+U single point, 2 runs (5 atoms, spin-polarised): 14 s (324 k-points) and 66 s (2,592 k-points) on 4 vCPUs (AMD EPYC).", "r²SCAN+U relaxation in a fixed cell (60 atoms, 3×3×3 k-mesh, spin-polarised, 16 steps): 52 min on 16 vCPUs (AMD EPYC).", "Together these used 54 vCPU-hours.", "Its runs, timed or not, include those on the perfect crystal."]}}